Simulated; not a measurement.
{"formula": "AgBiZrS4", "space_group": "Imma", "property": "dielectric response", "method": {"name": "r²SCAN perturbation theory, at 0 K", "program": "dft", "known_error": "In our tests of r²SCAN on salts of Pb or Bi, without spin–orbit coupling, the static permittivity was typically 17% from the measured one and up to 68% (12 crystals), and no electronic permittivity under 10 was compared with a measurement."}, "notes": ["The indices and the reflectance, at normal incidence, hold well below the gap and above the vibrations, and the polarisability is by Clausius and Mossotti's relation. A single permittivity is a mean over directions, and the single index and the reflectance follow from the mean electronic permittivity. The principal indices are listed lowest first, and the birefringence is their spread.", "Tensors have x along a and y in the plane of a and b, and a Born tensor is that of the atom at its site's listed position, with a row for each direction of the field. An element's sites are numbered in the structure's order.", "The listed frequencies are harmonic, at Γ and transverse, with each degenerate set given once. Stability away from Γ wasn't calculated.", "The remaining notes are on the crystal's structure and ground state.", "r²SCAN puts Cu's and Ag's filled d levels too high, so such a compound's gap is typically 0.6 to 1.1 eV too narrow, and can close."], "caution": "Some of these results are doubtful; see the notes after them.", "values": {"static_permittivity": 33.3, "electronic_permittivity": 9.19, "ionic_permittivity": 24.1, "refractive_index": 3.03, "principal_refractive_indices": [2.97, 3.01, 3.113], "birefringence": 0.143, "reflectance_below_the_gap": 0.254, "electronic_polarisability_Å3_per_formula_unit": 29.7, "static_permittivity_tensor": [[35.4, 0, 0], [0, 31.7, 0], [0, 0, 32.8]], "electronic_permittivity_tensor": [[8.82, 0, 0], [0, 9.06, 0], [0, 0, 9.69]], "born_charges_e": [{"site": "Ag", "mean": 1.24, "tensor": [[1.24, 0, 0], [0, 1.24, 0], [0, 0, 1.23]]}, {"site": "Bi", "mean": 4.72, "tensor": [[3.51, 0, 0], [0, 6.05, 2.66], [0, 2.78, 4.58]]}, {"site": "Zr", "mean": 5.56, "tensor": [[6.8, 0, 2.48], [0, 3.66, 0], [1.7, 0, 6.24]]}, {"site": "S1", "mean": -2.81, "tensor": [[-3.42, 0, 0], [0, -2.56, -0.52], [0, -0.68, -2.46]]}, {"site": "S2", "mean": -2.95, "tensor": [[-2.36, 0, -1.02], [0, -2.92, 0], [-0.75, 0, -3.57]]}], "infrared_active_frequencies_cm-1": [42, 50, 54, 63, 64, 73, 107, 125, 129, 162, 162, 168, 169, 171, 200, 208, 285, 287, 289, 313], "permittivity_that_each_adds": [0.01, 0.91, 0.05, 0.41, 0.24, 0.27, 4.81, 3.34, 6.26, 0.59, 3.18, 0.85, 1.96, 0.31, 0.1, 0.0, 0.38, 0.03, 0.27, 0.13], "other_optical_frequencies_cm-1": [41, 67, 68, 73, 75, 134, 214, 216, 222, 225, 227, 229, 242, 254, 267, 272, 287, 317, 334], "highest_polar_longitudinal_frequency_cm-1": 336}, "structure": {"cell": {"a": 7.638, "b": 7.91, "c": 11.264}, "sites": [["Ag", "4e", 0, 0.25, 0.6313], ["Bi", "4a", 0, 0, 0], ["Zr", "4c", 0.25, 0.25, 0.25], ["S", "8h", 0, 0.0256, 0.2476], ["S", "8i", 0.2458, 0.25, 0.477]], "relaxed_in": "r²SCAN", "starting_structure": "a calculated one from the Alexandria database"}, "ground_state": {"method": "r²SCAN", "program": "dft", "energy_above_hull_meV_per_atom": 0, "magnetic_order": "none"}, "notes_on_the_results": {"notes": ["The k-mesh may be coarse for the vibrations. It wasn't refined further, since a small error in their forces would change the static permittivity by under 4%.", "The least direct gap is only 1.04 eV in r²SCAN, whose gaps are usually too narrow, and spin–orbit coupling is left out, so the electronic permittivity and the figures that follow from it may be far off.", "Of the 24.1 that the ions add to the mean permittivity, 6.26 comes from the vibration at 129 cm⁻¹ (kinetic energy 59% Zr, 28% S and 11% Ag), 4.81 from that at 107 cm⁻¹ (39% S, 28% Bi, 21% Ag and 12% Zr) and 3.34 from that at 125 cm⁻¹ (32% Bi, 31% S, 19% Ag and 18% Zr). The lowest vibration that adds 0.1 or more is at 50 cm⁻¹ (51% Ag and 44% Bi), and adds 0.91. The polar vibrations' mean frequency, weighted by what each adds and taken over inverse squares, is 114 cm⁻¹.", "The lowest optical vibration's kinetic energy is 77% Bi and 13% S, and the highest one's 100% S.", "The structure's symmetry forbids piezoelectricity."]}, "run_times": {"this_property": ["r²SCAN DFPT Γ-point phonons, permittivity and Born charges with their ground state (14 atoms, 72 k-points, further k-points of its own for the field's response): 83 s on 16 vCPUs (AMD EPYC)."]}}